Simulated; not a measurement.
{"formula": "La4Cu3MoO12", "space_group": "P2_1/m", "property": "altermagnetism and spin splitting", "method": {"name": "r²SCAN+U (U = 3 eV on Cu and 2.7 eV on Mo)", "program": "dft", "known_error": "Its classing of a given order agreed with a second analysis for all 137 antiferromagnets in our tests, so it is as sure as the calculated order and structure."}, "notes": ["These values belong to the calculated collinear order, which may well not be the real one, and another order would have others.", "In the calculated order, spins are opposed in all of the Cu1–Cu2 pairs at 3.40 Å and in none of the Cu2–Cu3 pairs at 3.42 Å. An element's sites are numbered as they come in the structure. The real crystal's pattern can be another.", "The remaining notes are on the crystal's structure and ground state.", "A non-collinear magnetic order, of which none was calculated, may be lower.", "In our tests on ten oxides and oxychlorides of divalent Cu, the gap in r²SCAN with a U missed measured ones by 0.4 eV on average, and was from 1.0 too narrow to 0.4 too wide.", "r²SCAN+U can choose the wrong magnetic order, or give one to a crystal that really has none."], "caution": "The crystal's structure or ground state is in some doubt; see the notes after the results.", "values": {"is_altermagnet": false, "largest_spin_moment_within_a_sphere_μB": 0.62}, "structure": {"cell": {"a": 6.884, "b": 10.947, "c": 7.93, "beta": 90.06}, "sites": [["La", "4f", 0.2386, 0.0005, 0.1303], ["La", "4f", 0.2501, 0.0009, 0.6201], ["Cu", "2e", 0.4589, 0.25, 0.3693], ["Cu", "2e", 0.8884, 0.25, 0.1589], ["Cu", "2e", 0.8913, 0.25, 0.5902], ["Mo", "2e", 0.419, 0.25, 0.8769], ["O", "2e", 0.287, 0.25, 0.0757], ["O", "2e", 0.2876, 0.25, 0.6786], ["O", "2e", 0.684, 0.25, 0.8747], ["O", "2e", 0.7454, 0.25, 0.3752], ["O", "4f", 0.0832, 0.5843, 0.8731], ["O", "4f", 0.0828, 0.585, 0.377], ["O", "4f", 0.4142, 0.0846, 0.3736], ["O", "4f", 0.4187, 0.0761, 0.8771]], "relaxed_in": "r²SCAN+U (U = 3 eV on Cu and 2.7 eV on Mo)", "starting_structure": "a measured one from the Crystallography Open Database"}, "ground_state": {"method": "r²SCAN+U", "program": "dft", "energy_above_hull_meV_per_atom": 16, "magnetic_order": "antiferromagnetic", "kind_of_order_is_decided_in_this_method": false}, "notes_on_the_results": {"notes": ["It isn't an altermagnet, since an inversion takes one spin's atoms to the other's, which makes the two spins' bands the same at every k-point. None of the orders that were searched is one.", "The remaining notes are on the crystal's structure and ground state.", "The crystal's relaxation began in space group Pm with 40 atoms in the primitive cell, and ended within 0.03 Å of the higher symmetry of space group P2_1/m.", "The magnetic order is undecided, since the lowest states are too close to rank with confidence."]}}